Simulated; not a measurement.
{"formula": "Y3PdAg2", "space_group": "P4/mmm", "property": "relaxed structure and formation energy", "method": {"name": "r²SCAN", "program": "dft", "known_error": "On alloys and other crystals with few anions or none in our tests, it missed measured formation enthalpies by 0.05 eV per atom and volumes by 1.5% on average. Its competing phases and elements may have used any of our builds. Put on one zero, their energies agreed within 0.13 meV per atom in nine of ten, but about one magnetic run in fifty ended in another state."}, "notes": ["A learned potential took the relaxation's first steps, and DFT finished it. No distortion of lower symmetry was looked for, except any that an order of spins or orbitals brings, so the crystal may be unstable against one.", "The hull is built from a list of measured and predicted phases of these elements, in the same method. Most of those were relaxed by a learned potential and then loosely by DFT, which in a few left the potential's cell as it was.", "In our tests the cohesive energies of 22 transition metals missed by 0.4 eV per atom on average, and a compound carries its elements' errors in proportion.", "The states at the Fermi level are averaged over about 0.1 eV.", "A label such as Y1 counts that element's sites, in the structure's order.", "The formation energy is relative to hcp Y (ferromagnetic in r²SCAN, unlike the real metal; the moments lower that metal by about 40 meV per Y atom), fcc Pd (ferromagnetic in r²SCAN, unlike the real metal; the moments lower that metal by about 10 meV per Pd atom) and fcc Ag.", "Our list of phases has no other structure of this formula, so none was compared."], "values": {"formation_energy_eV_per_atom": -0.508, "energy_above_hull_meV_per_atom": 14, "cohesive_energy_eV_per_atom": 4.21, "band_gap_eV": 0.0, "states_at_fermi_level_per_eV_per_atom": 0.68, "unenhanced_sommerfeld_coefficient_mJ_per_K2_per_mol_of_atoms": 1.6, "density_g_per_cm3": 7.08, "volume_Å3_per_atom": 23.02, "magnetic_order": "none", "dimensions_of_bonding": 3, "is_polar": false, "nearest_neighbours_Å": {"Y–Pd": 3.05, "Y–Ag": 3.12}, "neighbours": {"Y1": "8 Ag at 3.12 Å and 6 Y (4 at 3.58 and 2 at 3.70 Å)", "Y2": "4 Pd at 3.05 Å, 4 Ag at 3.14 Å and 6 Y (1 at 3.40, 4 at 3.58 and 1 at 3.70 Å)", "Pd": "8 Y at 3.05 Å, 2 Ag at 3.57 Å and 4 Pd at 3.58 Å", "Ag": "8 Y (4 at 3.12 and 4 at 3.14 Å), 1 Pd at 3.57 Å and 5 Ag (4 at 3.58 and 1 at 3.66 Å)"}, "lowest_mixture_of_other_formulas": [{"formula": "YAg", "space_group": "Pm-3m", "share_of_atoms": 0.667, "formation_energy_eV_per_atom": -0.323, "structure_is_from": "the Materials Project"}, {"formula": "YPd", "space_group": "Cmcm", "share_of_atoms": 0.333, "formation_energy_eV_per_atom": -0.921, "structure_is_from": "the Materials Project"}], "energy_above_that_mixture_meV_per_atom": 14}, "structure": {"cell": {"a": 3.577, "c": 10.797}, "sites": [["Y", "1a", 0, 0, 0], ["Y", "2g", 0, 0, 0.3425], ["Pd", "1d", 0.5, 0.5, 0.5], ["Ag", "2h", 0.5, 0.5, 0.1695]], "relaxed_in": "r²SCAN", "before_relaxation": {"source": "a calculated one from the Alexandria database", "space_group": "P4/mmm", "cell": {"a": 3.594, "c": 10.882}, "sites": [["Y", "1a", 0, 0, 0], ["Y", "2g", 0, 0, 0.3427], ["Pd", "1d", 0.5, 0.5, 0.5], ["Ag", "2h", 0.5, 0.5, 0.1694]]}}, "notes_on_the_results": {"notes": ["The relaxed crystal is itself among the listed phases, one from Alexandria.", "No lower state came from starting with parallel or opposed spins."]}, "run_times": {"relaxation_and_ground_state": ["The learned potential PET-MAD, first guess at the structure, which DFT may not use (6 atoms): 9 s on 4 vCPUs (AMD EPYC).", "r²SCAN single point, 17 runs: from 8 s (6 atoms, 256 k-points, light settings) to 28 s (12 atoms, 128 k-points, spin-polarised, light settings) on 4 vCPUs, summing to 4.5 min.", "r²SCAN relaxation (6 atoms, 288 k-points, 4 steps): 12 s on 4 vCPUs (AMD EPYC).", "r²SCAN single point with band energies (6 atoms, 324 k-points, bands at 170 k-points): 13 s on 4 vCPUs (AMD EPYC).", "Together these used 20 vCPU-minutes."]}}